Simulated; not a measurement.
{"formula": "Y2Pt2O7", "space_group": "Fd-3m", "property": "refractive index and optical absorption", "method": {"name": "r²SCAN by independent particles, moved to HSE06's gap, without excitons, local fields, phonons or spin–orbit coupling", "program": "dft", "known_error": "In our tests on 54 crystals with direct gaps over 1.2 eV, it missed the refractive index measured below the gap by 3% on average, while Abbe numbers were about a quarter too high, and absorption near the edge was often only half the measured."}, "notes": ["If p, d or f levels of Pt form a band edge, spin–orbit coupling mixes them, which can brighten a weak or forbidden transition, though not one that parity forbids.", "If this gap lies between the filled and the empty d levels of Pt, excitations within that shell can absorb light far below it.", "The onsets share the error of HSE06's gap. We have no test on such crystals, and in our tests on nine compounds of Pd, Pt or Ir without moments, none an oxide, fluoride or chloride, HSE06 missed the measured gap by 0.3 eV on average, either way.", "Coordinates of k are in the reciprocal axes of the conventional cell.", "The remaining notes are on the crystal's structure and ground state.", "In our tests on compounds of Rh, Ir, Pd, Pt or Au with oxygen or a halogen, the gap in r²SCAN was typically 30 to 50% narrower than HSE06's, which may itself be too wide."], "caution": "Some of these results are doubtful; see the notes after them.", "values": {"refractive_index_at_long_wavelengths": 2.36, "electronic_permittivity": 5.55, "refractive_index_at_589_nm": 2.45, "abbe_number": 20, "onset_of_direct_absorption_at_1_per_μm_eV": 3.71, "onset_above_band_gap_eV": 0.56, "onset_of_direct_absorption_at_10_per_μm_eV": 4.55, "direct_absorption_at_589_nm_per_μm": 0, "efficiency_of_an_ideal_solar_cell_0.5_μm_thick_by_direct_absorption_percent": 0.5}, "structure": {"origin_choice": 2, "cell": {"a": 10.185}, "sites": [["Y", "16c", 0, 0, 0], ["Pt", "16d", 0.5, 0.5, 0.5], ["O", "8a", 0.125, 0.125, 0.125], ["O", "48f", 0.4102, 0.125, 0.125]], "relaxed_in": "r²SCAN", "starting_structure": "a calculated one from the Materials Project"}, "ground_state": {"method": "r²SCAN", "program": "dft", "energy_above_hull_meV_per_atom": 0, "magnetic_order": "none"}, "notes_on_the_results": {"notes": ["Every transition is moved up by 1.38 eV, which makes the least direct gap 3.61 eV, as in HSE06. The band gap in HSE06 is 3.15 eV, and without phonons nothing is absorbed between the two.", "The transition across r²SCAN's least direct gap, at a point near k = (0.33, 0, 0), is weak: its Kane energy 2|p|²/m is 0.02 eV, as a mean over polarisations. That is summed over the 2 transitions within about 0.03 eV of the lowest. The first transition at that point whose mean Kane energy is 1 eV or more lies 1.64 eV higher.", "Up to 11 eV, the mean ε₂, smoothed, has peaks of 9.1 at 5.3 eV and 6.8 at 6.9 eV.", "Sunlight (AM1.5G) offers 1.2 mA/cm² above the band gap of 3.15 eV, of which a film 500 nm thick on a mirror, with no reflection at its front, absorbs 0.2 by direct transitions. With only the radiative loss of a perfect absorber with that gap, a film's efficiency would be 0.5%. With so indirect a gap a real film also absorbs with a phonon's help, as silicon does, and could be far more efficient.", "Spin–orbit coupling, which is left out, narrows the least direct gap by 0.30 eV, and may move the onsets by as much."]}, "run_times": {"this_property": ["HSE06 single point with band energies (22 atoms, 4×4×4 k-mesh, bands at 1 k-point): 32 s on 16 vCPUs (AMD EPYC).", "r²SCAN single point with independent-particle optics, 2 runs (22 atoms, 4×4×4 k-mesh): 16 s (1 k-point for the optics, 71 empty bands) and 3.9 min (100 empty bands) on 4 vCPUs (AMD EPYC).", "Together these used 25 vCPU-minutes."]}}